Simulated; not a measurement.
{"material": "amorphous SiO₂/largely crystalline HfO₂ with an oxide layer of 50% Al and 50% Lu", "family": "dipole layers between amorphous silica and largely crystalline hafnia", "design": {"dopant": "Al", "codopant": "Lu", "share": 50}, "added_cations_1e14_per_cm2": {"Al": 3.63, "Lu": 3.63}, "method": "Learned potentials made this structure. NEP89 quenched the two films, and PET-MAD relaxed them, and then, with every mass set to 25 u, melted the middle of the stack at 5000 K, held it at 3200 K for 4.5 ps, cooled it to 1400 K in 9 ps and then to 100 K, and relaxed it. r²SCAN at 500 eV (PAW, Γ point, dipole correction) then relaxed it for up to 12 steps, towards 0.12 eV/Å. Atoms tagged 0 stayed where the potentials put them, and those tagged 2 moved as one body. The undoped stacks' and crystalline oxides' values were calculated beforehand in the DFT code, with the same PAW files. A threshold shift is the vacuum step of a blank, which is the same stack with a layer of HfO₂, less this stack's.", "check_against_measurements": "This method missed its check: for six elements, differences between mean shifts were 0.32 V off, where 0.25 was allowed and predicting no change gives 0.44. That supports a large change's direction, and not its size. The other quantities are unchecked. Measured with Al alone, in other stacks: +40 mV for each 10¹⁴/cm² (Suarez-Segovia et al., IEEE Electron Device Letters), and +0.12 V for 0.56 nm of its oxide (Zheng et al., IEEE Transactions on Electron Devices, 2022). No measured shift was compared for Lu.", "limits": "There is no silicon channel, gate metal or fixed charge, and the layer was put at the interface by hand. The potentials have no explicit long-range electrostatics. PET-MAD's energies favour large dipoles more than r²SCAN's do, so it probably exaggerates differences between layers. The slab's free faces can set its gap. The melt's height is fixed by an assumed volume for each oxide, which the added thickness mostly repeats.", "note": "This is one small glass. Its step scatters from glass to glass by 0.6 to 1.2 V, depending on the layer, so only the mean of many is a prediction. A state's shares are as the DFT code divides it among the atoms, and another division would give other shares.", "zero_of_the_shifts": "The blank only adds HfO₂ to HfO₂, which should shift nothing, yet its vacuum step lies 0.26 ± 0.05 V from that of the stack with no layer, for an unknown cause. So the zero of these shifts is unsure by about that much, and those from the blank were mostly more negative than the measured ones. This layer's mean shift is negative from the blank and positive from the stack with no layer, so the calculation doesn't show which way it moves a threshold.", "threshold_shift_of_all_cells_V": {"mean": -0.135, "standard_error": 0.084, "cells": 128, "mean_from_the_stack_with_no_layer": 0.13}, "r2SCAN": {"vacuum_step_hafnia_less_silica_eV": -1.649, "slab_gap_eV": 4.08, "highest_filled_state_shares": {"O": 0.93, "Si": 0.0, "Hf": 0.03, "Lu": 0.04, "Al": 0.0}, "lowest_empty_state_shares": {"O": 0.39, "Si": 0.0, "Hf": 0.61, "Lu": 0.0, "Al": 0.0}, "threshold_shift_V": 0.673, "largest_force_left_eV_per_angstrom": 0.041, "dopants": {"Al": {"effective_coordination_number": 4.59, "oxygen_bond_angstrom": 1.851, "share_of_its_oxygens_on_Si": 0.11, "share_of_its_oxygens_on_Hf": 0.94}, "Lu": {"effective_coordination_number": 5.14, "oxygen_bond_angstrom": 2.229, "share_of_its_oxygens_on_Si": 0.32, "share_of_its_oxygens_on_Hf": 0.79}}, "Si_O_Si_bridges": 44, "oxygens_on_one_Si": 8, "O_O_bonds": 0}, "structure_from_the_learned_potentials": {"cell_angstrom": [10.5, 10.5, 29.0], "elements": "O O O O O O Si O Si Si Si O O O O O Si Si Si O O O O O O Si Si Si O O O Si O O O O Si O O O O Si O O O O Si Si O O Si Si O O Si O O O O O Si Si Si Si O O O Si O O O Si O O Hf O O Hf O Hf O O O Hf O Hf O O O O Hf O Hf Hf Hf Hf O O O O O O Hf O O O Hf O Hf O O O O Hf O O Hf Hf O O O Hf O O Hf O Hf O O O Hf Hf O O O Hf Hf O O O O Hf O O O Lu O O Al O Lu O Lu O Al Al O O O O O Al O Lu", "tags": "10111001101101000101001001100010000101111001000010001111001111100101010121112212222122111221211121121122211112112222121221122112211122122111222111111111111111111111", "positions_angstrom": [[7.856, 2.661, 9.835], [5.072, 6.774, 6.566], [5.72, 5.955, 9.96], [8.131, 1.703, 12.214], [1.317, 8.325, 11.93], [7.881, 7.636, 6.229], [1.552, 8.604, 6.572], [5.821, 8.492, 10.813], [4.142, 5.645, 9.872], [4.148, 9.952, 6.404], [8.224, 0.134, 11.784], [9.443, 5.5, 15.819], [2.979, 3.093, 6.474], [3.489, 2.264, 12.419], [3.766, 5.393, 8.296], [9.77, 1.144, 8.661], [4.413, 2.364, 6.705], [5.647, 9.066, 12.326], [8.202, 1.289, 9.065], [3.811, 4.307, 10.73], [1.189, 4.68, 8.055], [5.832, 3.13, 6.397], [1.867, 0.284, 12.243], [2.469, 7.542, 7.436], [9.342, 5.638, 5.508], [1.922, 6.936, 11.293], [3.408, 0.723, 11.958], [9.357, 4.074, 5.955], [6.7, 7.83, 8.421], [0.802, 9.751, 7.435], [1.099, 6.599, 9.951], [0.252, 5.694, 8.916], [4.373, 0.968, 5.857], [9.897, 6.681, 7.916], [2.63, 5.498, 5.973], [7.984, 6.901, 10.659], [3.447, 0.871, 8.858], [5.878, 2.915, 11.543], [0.661, 9.887, 10.016], [8.003, 4.409, 11.822], [9.755, 6.236, 12.51], [7.42, 2.819, 6.677], [1.883, 1.278, 8.675], [4.561, 4.446, 13.308], [0.444, 3.66, 5.867], [4.423, 2.023, 8.293], [1.805, 4.212, 6.599], [0.62, 0.262, 8.674], [5.783, 6.239, 19.041], [3.784, 10.035, 7.997], [9.432, 7.019, 6.376], [6.34, 7.835, 6.843], [7.128, 9.757, 12.604], [9.714, 5.02, 9.982], [6.589, 7.327, 9.966], [2.109, 6.106, 12.658], [8.34, 2.939, 5.269], [7.462, 1.465, 7.61], [5.054, 7.975, 13.325], [3.743, 0.572, 10.392], [4.45, 3.502, 11.991], [8.912, 5.671, 11.277], [2.312, 7.004, 16.782], [3.541, 6.37, 7.021], [8.438, 3.956, 7.353], [7.921, 0.084, 10.152], [2.795, 9.296, 5.699], [7.48, 2.961, 11.38], [5.598, 9.187, 6.279], [9.73, 10.09, 12.181], [0.24, 7.899, 5.832], [0.74, 9.792, 11.613], [7.746, 3.048, 21.713], [1.194, 1.316, 19.731], [2.21, 6.551, 19.656], [6.095, 7.72, 16.729], [7.745, 10.05, 21.714], [3.907, 1.295, 22.21], [9.527, 9.678, 17.826], [1.242, 6.544, 23.305], [7.789, 1.297, 23.67], [10.274, 6.546, 21.911], [10.273, 3.046, 21.913], [4.86, 4.629, 18.119], [2.536, 4.794, 23.681], [1.242, 3.044, 23.306], [0.973, 4.917, 19.595], [7.243, 10.356, 15.69], [8.98, 1.054, 20.001], [7.789, 4.796, 23.668], [6.496, 3.043, 23.3], [3.638, 8.179, 20.012], [9.159, 4.795, 22.198], [7.724, 2.752, 19.586], [2.096, 3.171, 19.643], [9.186, 9.832, 15.824], [0.096, 1.294, 23.726], [3.409, 6.342, 17.872], [6.658, 0.89, 19.322], [5.349, 1.293, 23.731], [8.856, 6.854, 18.08], [0.651, 9.036, 15.299], [1.242, 10.043, 23.306], [0.095, 4.795, 23.727], [2.495, 6.548, 21.724], [0.945, 6.826, 17.684], [7.561, 6.538, 15.955], [8.497, 4.804, 19.917], [5.77, 4.015, 15.091], [10.272, 10.044, 21.915], [10.088, 1.071, 16.088], [3.774, 1.296, 20.127], [5.02, 10.044, 21.918], [6.496, 6.543, 23.299], [2.536, 1.298, 23.683], [5.349, 8.293, 23.731], [5.008, 8.202, 18.303], [9.159, 1.295, 22.198], [1.776, 0.298, 17.533], [2.494, 3.049, 21.723], [7.746, 6.548, 21.713], [7.599, 6.721, 19.647], [8.722, 7.942, 15.071], [2.537, 8.296, 23.68], [3.908, 8.294, 22.209], [8.963, 8.41, 20.102], [2.531, 10.159, 19.492], [5.349, 4.794, 23.731], [7.788, 8.296, 23.668], [3.529, 2.981, 18.305], [10.358, 1.314, 18.055], [5.474, 0.584, 15.29], [0.095, 8.293, 23.728], [5.02, 3.044, 21.918], [4.052, 4.184, 16.076], [6.496, 10.043, 23.3], [9.16, 8.294, 22.198], [1.149, 8.469, 19.523], [8.962, 2.87, 18.05], [4.331, 10.124, 18.408], [5.02, 6.543, 21.917], [3.907, 4.794, 22.21], [2.494, 10.05, 21.724], [3.556, 4.874, 20.052], [2.993, 8.475, 16.736], [3.823, 6.372, 13.832], [5.86, 3.191, 19.095], [2.166, 6.389, 15.318], [7.72, 10.048, 19.874], [5.076, 1.636, 16.897], [10.493, 6.822, 14.389], [4.619, 10.358, 12.64], [9.994, 4.806, 17.804], [6.548, 4.719, 16.874], [2.074, 9.84, 16.014], [5.036, 1.389, 18.744], [3.436, 6.918, 10.622], [3.279, 0.441, 15.285], [6.484, 5.766, 14.504], [1.047, 3.04, 17.663], [6.625, 8.654, 19.412], [10.09, 8.179, 18.645], [5.973, 2.187, 14.37], [2.853, 2.289, 16.468]]}, "structure_after_r2SCAN": {"cell_angstrom": [10.5, 10.5, 29.0], "elements": "O O O O O O Si O Si Si Si O O O O O Si Si Si O O O O O O Si Si Si O O O Si O O O O Si O O O O Si O O O O Si Si O O Si Si O O Si O O O O O Si Si Si Si O O O Si O O O Si O O Hf O O Hf O Hf O O O Hf O Hf O O O O Hf O Hf Hf Hf Hf O O O O O O Hf O O O Hf O Hf O O O O Hf O O Hf Hf O O O Hf O O Hf O Hf O O O Hf Hf O O O Hf Hf O O O O Hf O O O Lu O O Al O Lu O Lu O Al Al O O O O O Al O Lu", "tags": "10111001101101000101001001100010000101111001000010001111001111100101010121112212222122111221211121121122211112112222121221122112211122122111222111111111111111111111", "positions_angstrom": [[7.925, 2.678, 9.804], [5.072, 6.774, 6.566], [5.742, 5.915, 9.947], [8.229, 1.689, 12.169], [1.355, 8.288, 11.913], [7.881, 7.636, 6.229], [1.552, 8.604, 6.572], [5.85, 8.468, 10.771], [4.17, 5.594, 9.86], [4.148, 9.952, 6.404], [8.283, 0.117, 11.76], [9.726, 5.481, 15.576], [2.979, 3.093, 6.474], [3.558, 2.241, 12.41], [3.766, 5.393, 8.296], [9.77, 1.144, 8.661], [4.413, 2.364, 6.705], [5.711, 9.043, 12.276], [8.202, 1.289, 9.065], [3.841, 4.219, 10.653], [1.189, 4.68, 8.055], [5.832, 3.13, 6.397], [1.923, 0.245, 12.26], [2.469, 7.542, 7.436], [9.342, 5.638, 5.508], [1.927, 6.89, 11.267], [3.457, 0.694, 11.958], [9.357, 4.074, 5.955], [6.7, 7.83, 8.421], [0.802, 9.751, 7.435], [1.121, 6.606, 9.916], [0.252, 5.694, 8.916], [4.373, 0.968, 5.857], [9.897, 6.681, 7.916], [2.63, 5.498, 5.973], [8.006, 6.867, 10.621], [3.447, 0.871, 8.858], [5.924, 2.784, 11.393], [0.686, 9.89, 10.023], [8.004, 4.383, 11.801], [9.836, 6.202, 12.385], [7.42, 2.819, 6.677], [1.883, 1.278, 8.675], [4.776, 4.425, 13.132], [0.444, 3.66, 5.867], [4.423, 2.023, 8.293], [1.805, 4.212, 6.599], [0.62, 0.262, 8.674], [6.044, 6.259, 18.774], [3.784, 10.035, 7.997], [9.432, 7.019, 6.376], [6.34, 7.835, 6.843], [7.181, 9.74, 12.574], [9.726, 4.977, 9.946], [6.609, 7.288, 9.945], [2.09, 6.035, 12.62], [8.34, 2.939, 5.269], [7.462, 1.465, 7.61], [5.14, 7.96, 13.288], [3.749, 0.556, 10.385], [4.54, 3.425, 11.888], [8.92, 5.629, 11.229], [2.554, 7.041, 16.556], [3.541, 6.37, 7.021], [8.438, 3.956, 7.353], [7.938, 0.071, 10.14], [2.795, 9.296, 5.699], [7.53, 2.924, 11.344], [5.598, 9.187, 6.279], [9.78, 10.062, 12.197], [0.24, 7.899, 5.832], [0.789, 9.771, 11.615], [8.02, 3.051, 21.405], [1.472, 1.332, 19.429], [2.472, 6.576, 19.386], [6.36, 7.704, 16.45], [8.019, 10.052, 21.406], [4.181, 1.297, 21.903], [9.818, 9.687, 17.512], [1.516, 6.546, 22.998], [8.063, 1.299, 23.363], [10.548, 6.548, 21.604], [10.547, 3.048, 21.606], [5.14, 4.646, 17.857], [2.81, 4.797, 23.374], [1.516, 3.046, 22.998], [1.257, 4.931, 19.3], [7.549, 10.399, 15.447], [9.257, 1.051, 19.699], [8.063, 4.799, 23.361], [6.77, 3.046, 22.992], [3.92, 8.183, 19.716], [9.433, 4.797, 21.89], [8.0, 2.746, 19.281], [2.38, 3.182, 19.339], [9.492, 9.851, 15.507], [0.37, 1.297, 23.418], [3.646, 6.35, 17.613], [6.94, 0.894, 19.023], [5.624, 1.296, 23.424], [9.108, 6.87, 17.773], [0.958, 9.033, 15.028], [1.516, 10.046, 22.998], [0.369, 4.798, 23.42], [2.77, 6.55, 21.417], [1.176, 6.903, 17.438], [7.864, 6.553, 15.696], [8.796, 4.807, 19.595], [6.103, 4.036, 14.869], [10.546, 10.046, 21.607], [10.411, 1.081, 15.774], [4.058, 1.316, 19.821], [5.294, 10.047, 21.611], [6.77, 6.546, 22.992], [2.811, 1.3, 23.375], [5.623, 8.296, 23.423], [5.295, 8.214, 18.02], [9.433, 1.297, 21.891], [2.064, 0.3, 17.252], [2.768, 3.051, 21.415], [8.021, 6.551, 21.405], [7.871, 6.729, 19.344], [9.011, 7.953, 14.826], [2.811, 8.299, 23.372], [4.183, 8.296, 21.901], [9.253, 8.409, 19.794], [2.813, 10.175, 19.182], [5.623, 4.796, 23.423], [8.062, 8.298, 23.36], [3.806, 2.996, 18.0], [10.644, 1.317, 17.741], [5.778, 0.608, 15.025], [0.369, 8.296, 23.42], [5.294, 3.047, 21.611], [4.366, 4.262, 15.82], [6.77, 10.046, 22.993], [9.434, 8.297, 21.89], [1.428, 8.506, 19.249], [9.24, 2.854, 17.746], [4.622, 10.139, 18.106], [5.295, 6.546, 21.609], [4.181, 4.796, 21.902], [2.768, 10.053, 21.416], [3.838, 4.874, 19.756], [3.273, 8.483, 16.45], [3.95, 6.292, 13.664], [6.137, 3.19, 18.809], [2.37, 6.333, 15.148], [8.006, 10.055, 19.568], [5.367, 1.673, 16.611], [10.775, 6.788, 14.167], [4.709, 10.344, 12.577], [10.243, 4.79, 17.558], [6.866, 4.735, 16.639], [2.364, 9.86, 15.734], [5.32, 1.403, 18.444], [3.468, 6.844, 10.661], [3.552, 0.481, 15.024], [6.828, 5.743, 14.231], [1.328, 3.054, 17.37], [6.917, 8.664, 19.111], [10.379, 8.188, 18.334], [6.263, 2.212, 14.111], [3.126, 2.344, 16.151]]}, "run_times": ["melt and quench of 2 cells with the learned potential PET-MAD, 64 runs (164 atoms): 1,995 to 9,779 s each on 4 vCPUs (AMD EPYC, Intel Xeon).", "r²SCAN relaxation, 128 runs (164 atoms): 112 to 1,323 s each on 16 vCPUs (AMD EPYC, Intel Xeon).", "HSE06 single point, 4 runs (164 atoms): 465 to 847 s each on 16 vCPUs (AMD EPYC, Intel Xeon)."]}